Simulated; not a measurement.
{"formula": "VSi2", "space_group": "P6_222", "property": "Bader charges", "method": {"name": "r²SCAN, with Bader's analysis of the density", "program": "our DFT code", "known_error": "In our tests on over 100 crystals, our DFT code's and VASP's mean charges of an element differed by 0.01 e in the median, and by about 0.3 e at most, in perchlorates, where our DFT code's match a calculation with all the electrons."}, "notes": ["A Bader charge is not an oxidation state: in a salt it's usually smaller, and in an alloy it also counts how the atoms share the space.", "Our own script averages the atoms' charges, and gives any maximum of the density on a bond between two like atoms of a non-metal or metalloid to those atoms.", "Electrons between the atoms, as in an electride, count as an atom's unless the density has a maximum there."], "caution": "The crystal's structure or ground state is in some doubt; see the notes after the results.", "values": {"mean_charges_e": {"V": 0.89, "Si": -0.44}, "mean_basin_volumes_Å3": {"V": 9.6, "Si": 13.9}}, "structure": {"cell": {"a": 4.53, "c": 6.325}, "sites": [["V", "3c", 0.5, 0, 0], ["Si", "6i", 0.1626, 0.3252, 0]], "relaxed_in": "r²SCAN", "starting_structure": "a calculated one from the Materials Project"}, "ground_state": {"method": "r²SCAN", "program": "our DFT code", "energy_above_hull_meV_per_atom": 0, "magnetic_order": "ferromagnetic", "kind_of_order_is_decided_in_this_method": false}, "notes_on_the_results": {"notes": ["The remaining notes are on the crystal's structure and ground state.", "The magnetic order is undecided, since the lowest states are too close to rank with confidence. DFT often gives a metal weak moments that the real one lacks, so this one's may not be real."]}, "run_times": {"this_property": ["Our DFT code, r²SCAN single point with Bader charges (9 atoms, 968 k-points, spin-polarised): 72 s on 4 vCPUs (AMD EPYC)."]}}